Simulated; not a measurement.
{"material": "amorphous GeO₂", "defect": "interstitial Ag", "method": "These results are calculated by density functional theory, in the hybrid HSE06 unless a key names another functional. The film is modelled by 6 periodic cells, with no surface, which were chosen from 11 for a low energy and a wide gap. First the learned potential PET-MAD-S 1.6 quenched them from the melt at about 60 K/ps, with springs to keep hot anions from pairing. r²SCAN then aged each by keeping whichever of over 100 local disturbances lowered it, and r²SCAN+rVV10 relaxed it to zero stress. Plain r²SCAN then relaxed its atoms once more. Each site is a random hollow of a cell. The film only relaxes about the defect, and isn't melted or annealed with it, so an impurity that was there during growth may be bonded otherwise. The search can move the defect by a bond or more, and to another place at each charge. Our plane-wave PAW DFT code relaxed each charge at fixed volume and spin, first in r²SCAN (500 eV) from distorted starts and from the neighbouring charges' structures, and then in HSE06 (450 eV) from the best of those, at the k-point (¼, ¼, ¼), with Γ too for the band edges. Spin–orbit coupling and zero-point motion are left out. Charged cells have Kumagai and Oba's correction, and vertical levels that of Gake et al., both in our own code, with the film's dielectric constants from perturbation theory in r²SCAN, at Γ in one to three of its cells.", "known_error": "In our tests, mostly on vacancies, H and main-group guests in oxides and nitrides, a site's thermodynamic level in HSE06 moved by 0.05 eV in VASP at the same structures (root mean square), by 0.2 in a cell four times as large, and by 0.2 with 60% more starts, which moved a mean of six sites by 0.1. Most hardly moved, and a few by 1 eV or more. Those starts moved HSE06's vertical levels by 0.4 eV, and formation energies in both HSE06 and r²SCAN by 0.2, apart from two sites in Si₃N₄. Where we compared them, HSE06's gaps of such cells lay from about 1.5 eV under measured ones (SiO₂ and AlN) to about 1 over (Nb₂O₅), so whether a level near an edge is in a real film's gap isn't settled.", "check_against_measurements": "In HSE06, eleven vertical levels in amorphous oxides were 0.9 eV from measured absorption, photoemission and detrapping energies (root mean square), which misses our bar of 0.6, though an absorption also has the attraction that these leave out. The error in a change was 1.2 eV, against 2.1 for predicting none. HSE06's thermodynamic levels in two silicate glasses failed against redox potentials in melts: under 80% of pairs were in order, and changes were worse than predicting none. A melt compensates each charge and these cells don't, and the errors follow the defect's charge, by about 1 eV for each unit.", "definitions": "A level is the Fermi level at which two relaxed charges are equal in energy, whatever barrier lies between them. A vertical level keeps the atoms of its first charge, and has no attraction between electron and hole. Each method's edges are its own highest filled and lowest empty levels of the same cell with nothing added. They can be tail states, and they and the film's own traps can lie on the miscoordinated atoms that a fast quench leaves. U is the level at which a charge gains an electron less that at which it loses one. It is given only at sites where every carrier is on or beside the defect, and the spin on the Ag changes in both steps with no bond between anions made or broken, so its mean needn't be the difference of the mean levels. A carrier counts as spread if under about half of it lies in a sphere of 15 atoms' volume. So small a cell can't hold a shallow, hydrogen-like state. A state with no unpaired electron is spin-restricted. Each method has its own state of each charge, which is the lowest that it found, except that one with a spread carrier has to be 0.7 eV lower to count, and one with a carrier trapped elsewhere 0.5 eV. Charges that weren't tried can be lower, as the film itself can trap further carriers. A bond is any contact within 0.45 Å of the covalent radii's sum that no third atom bridges at over 80°. Formation energies have the Fermi level at the method's own valence edge, and exchange atoms with fcc Ag. They leave out what the glass itself gained, where undoing the defect shows a gain. If the Ag held all the change, its formal valence would be the charge. An atom's spin or share is that in its Voronoi cell.", "charges_tried": ["+2", "+1", "0", "−1"], "charges_left_out_as_too_large_for_the_cell": ["+3"], "site": "2 of 6", "place_angstrom": [0.26, 6.46, 11.02], "the_host_cells_atoms_by_number_of_bonds_in_r2scan": {"Ge": {"4": 36}, "O": {"2": 72}}, "structure_before_relaxing_made_from_the_r2scan_host": {"lattice_angstrom": [[11.994, -0.055, -0.457], [-0.064, 13.009, -0.021], [-0.457, 0.013, 11.754]], "positions_angstrom": {"Ge1": [7.3, 2.34, 7.74], "Ge2": [1.09, 11.44, 0.11], "Ge3": [5.47, 3.15, 1.85], "Ge4": [3.83, 7.28, 7.82], "Ge5": [9.53, 8.63, 2.75], "Ge6": [8.11, 8.25, 7.25], "Ge7": [3.83, 7.45, 4.79], "Ge8": [6.72, 4.62, 4.1], "Ge9": [0.98, 6.2, 7.11], "Ge10": [3.81, 0.71, 3.23], "Ge11": [1.48, 1.6, 10.77], "Ge12": [1.47, 12.85, 5.11], "Ge13": [7.43, 9.04, 10.18], "Ge14": [3.12, 9.73, 11.31], "Ge15": [3.67, 4.79, 3.41], "Ge16": [11.74, 3.31, 0.39], "Ge17": [9.01, 2.86, 5.45], "Ge18": [10.55, 12.72, -0.31], "Ge19": [7.4, 6.18, 11.47], "Ge20": [8.37, 11.04, 0.94], "Ge21": [4.8, 7.33, 10.65], "Ge22": [1.98, 1.33, 7.74], "Ge23": [4.63, 1.23, 11.28], "Ge24": [10.37, 5.74, 1.64], "Ge25": [10.98, 8.35, 5.73], "Ge26": [3.99, 10.48, 8.29], "Ge27": [5.05, 0.28, 8.36], "Ge28": [9.55, 2.2, 9.81], "Ge29": [11.16, 3.31, 3.51], "Ge30": [7.72, 5.34, 8.5], "Ge31": [1.89, 3.65, 5.6], "Ge32": [5.19, 11.58, 1.57], "Ge33": [1.78, 9.92, 6.02], "Ge34": [0.87, 13.34, 2.28], "Ge35": [10.55, 4.41, 7.74], "Ge36": [6.94, 7.78, 4.35], "O37": [7.86, 2.24, 9.4], "O38": [2.5, 1.13, 2.12], "O39": [5.7, 6.48, 11.89], "O40": [-1.41, 2.97, 9.07], "O41": [10.24, 8.97, 4.3], "O42": [6.8, 4.12, 2.42], "O43": [7.4, 3.29, 4.96], "O44": [4.49, 12.12, 3.08], "O45": [7.03, 4.07, 7.52], "O46": [4.67, 12.85, 0.51], "O47": [6.0, 2.44, 0.37], "O48": [1.86, 9.96, -0.32], "O49": [9.89, 4.22, 6.12], "O50": [8.22, 7.65, 10.91], "O51": [9.85, 2.27, 4.05], "O52": [0.22, 9.52, 6.7], "O53": [3.33, 0.41, 8.34], "O54": [7.82, 8.27, 2.91], "O55": [1.02, 1.81, 9.09], "O56": [7.39, 8.74, 5.74], "O57": [11.37, 11.22, -0.68], "O58": [2.59, 8.61, 5.21], "O59": [0.21, 3.27, 5.37], "O60": [2.58, 3.56, 4.01], "O61": [3.15, 2.06, 10.89], "O62": [9.46, 5.46, 8.6], "O63": [4.46, 10.11, 1.01], "O64": [5.26, 8.08, 3.99], "O65": [5.27, 11.62, 7.91], "O66": [11.98, 2.78, 2.06], "O67": [4.09, 4.27, 1.8], "O68": [0.99, 0.32, 6.7], "O69": [3.06, 6.42, 3.59], "O70": [5.6, 0.65, 9.97], "O71": [11.61, 5.08, 0.57], "O72": [0.65, 2.89, 11.63], "O73": [2.58, 10.77, 7.31], "O74": [4.51, 8.89, 7.85], "O75": [4.41, 6.71, 6.28], "O76": [2.59, 2.71, 6.87], "O77": [0.31, 13.44, 3.92], "O78": [5.04, 4.74, 4.51], "O79": [6.9, 11.31, 1.81], "O80": [9.74, 2.93, 11.39], "O81": [2.06, 7.32, 7.94], "O82": [3.62, 10.73, 9.97], "O83": [7.93, 9.41, 8.55], "O84": [9.83, 8.08, 7.01], "O85": [5.72, 8.79, 10.31], "O86": [9.55, 10.11, 1.82], "O87": [4.5, 6.4, 9.18], "O88": [2.08, 5.3, 6.12], "O89": [3.26, 7.99, 11.12], "O90": [7.21, 6.86, 7.81], "O91": [7.19, 5.08, 10.13], "O92": [11.65, 13.74, 0.64], "O93": [10.46, 4.89, 3.18], "O94": [1.53, 11.14, 4.8], "O95": [1.25, 11.67, 1.85], "O96": [-2.0, 0.58, 10.39], "O97": [11.81, 6.82, 5.54], "O98": [8.61, 1.74, 6.73], "O99": [5.07, 1.9, 3.04], "O100": [8.75, 5.49, 1.02], "O101": [12.15, 5.08, 7.77], "O102": [1.73, 12.87, -0.7], "O103": [9.11, 12.6, 0.67], "O104": [3.1, 0.61, 4.83], "O105": [7.48, 6.12, 4.56], "O106": [7.74, 10.5, 11.05], "O107": [5.89, 1.41, 7.34], "O108": [10.54, 7.45, 1.95], "Ag109": [0.26, 6.46, 11.02]}}, "gap_in_hse06_ev": 5.3, "gap_in_r2scan_ev": 4.03, "levels": [{"charges": "+2/+1", "above_valence_edge_in_hse06_ev": 0.13, "below_conduction_edge_in_hse06_ev": 5.17, "above_valence_edge_in_r2scan_ev": -0.71}, {"charges": "+1/0", "above_valence_edge_in_hse06_ev": 4.55, "below_conduction_edge_in_hse06_ev": 0.75, "above_valence_edge_in_r2scan_ev": 3.56}, {"charges": "0/−1", "above_valence_edge_in_hse06_ev": 4.54, "below_conduction_edge_in_hse06_ev": 0.76, "above_valence_edge_in_r2scan_ev": 3.54}, {"charges": "+1/−1", "above_valence_edge_in_hse06_ev": 4.54, "below_conduction_edge_in_hse06_ev": 0.76, "above_valence_edge_in_r2scan_ev": 3.55}], "vertical_levels": [{"from_charge": "+2", "to_charge": "+1", "above_valence_edge_in_hse06_ev": 2.26, "below_conduction_edge_in_hse06_ev": 3.04}, {"from_charge": "0", "to_charge": "+1", "above_valence_edge_in_hse06_ev": 2.76, "below_conduction_edge_in_hse06_ev": 2.54}, {"from_charge": "0", "to_charge": "−1", "above_valence_edge_in_hse06_ev": 5.51, "below_conduction_edge_in_hse06_ev": -0.21, "notes_on_hse06": ["Here it lies within the conduction band."]}, {"from_charge": "−1", "to_charge": "0", "above_valence_edge_in_hse06_ev": 3.35, "below_conduction_edge_in_hse06_ev": 1.96}], "u_by_charge_in_hse06_ev": {"+1": 4.42, "0": -0.01}, "states_in_hse06": [{"charge": "+2", "unpaired_electrons": 1, "carriers": "on or beside the defect", "lowest_of_the_charges_tried_at_fermi_levels": "below 0.13 eV", "formation_energy_in_r2scan_ev": -0.89, "correction_included_in_hse06_ev": 1.44, "bonds_of_the_added_Ag": "O at 2.12, O at 2.29 Å", "atoms_with_most_spin": [{"atom": "O71", "spin": 0.79, "from_the_added_atom_angstrom": 2.1, "bonds": "Ge at 1.80, Ag at 2.12 Å"}, {"atom": "Ag109", "spin": 0.16}], "other_minima": [{"uncorrected_energy_over_this_in_hse06_ev": 0.21, "unpaired_electrons": 1}], "unpaired_electrons_tried_in_either_method": [1], "starts": {"HSE06": 2, "r²SCAN": 18}, "largest_force_ev_per_angstrom": 0.038, "relaxed_positions_of_atoms_that_moved_over_0.15_angstrom": {"Ge1": [7.39, 2.27, 7.63], "Ge2": [1.08, 11.27, 0.05], "Ge5": [9.44, 9.02, 3.05], "Ge8": [6.68, 4.75, 4.03], "Ge11": [1.6, 1.4, 10.69], "Ge13": [7.45, 8.97, 10.33], "Ge16": [11.77, 2.46, 0.37], "Ge17": [8.98, 3.02, 5.31], "Ge18": [10.51, 12.61, -0.43], "Ge20": [8.37, 11.14, 1.05], "Ge24": [10.34, 6.16, 1.77], "Ge25": [10.98, 8.48, 5.96], "Ge28": [9.68, 2.15, 9.65], "Ge29": [11.19, 3.56, 3.42], "Ge34": [0.91, 13.08, 2.32], "Ge36": [6.86, 7.93, 4.44], "O37": [8.01, 2.05, 9.26], "O38": [2.45, 0.96, 2.11], "O40": [-1.32, 2.93, 8.9], "O41": [10.17, 9.18, 4.6], "O43": [7.36, 3.49, 4.97], "O48": [1.84, 9.8, -0.37], "O50": [8.26, 7.47, 10.86], "O51": [9.77, 2.64, 3.8], "O52": [0.25, 9.61, 6.9], "O54": [7.74, 8.66, 3.11], "O55": [1.06, 1.65, 9.07], "O56": [7.34, 8.73, 5.91], "O58": [2.49, 8.53, 5.37], "O61": [3.23, 1.95, 10.79], "O64": [5.18, 8.2, 4.12], "O66": [11.98, 3.09, 1.94], "O71": [11.49, 5.93, 0.4], "O72": [0.72, 2.61, 11.62], "O74": [4.57, 8.83, 7.98], "O80": [9.89, 2.91, 11.25], "O83": [7.9, 9.39, 8.7], "O84": [9.83, 8.13, 7.24], "O85": [5.75, 8.73, 10.53], "O86": [9.54, 10.53, 2.18], "O90": [7.26, 6.8, 7.95], "O91": [7.33, 4.91, 10.24], "O93": [10.81, 5.26, 3.17], "O95": [1.13, 11.45, 1.79], "O96": [-1.72, 0.58, 10.35], "O97": [11.78, 6.96, 5.67], "O98": [8.68, 1.81, 6.53], "O102": [1.74, 12.73, -0.64], "O103": [9.05, 12.66, 0.47], "O105": [7.45, 6.27, 4.38], "O106": [7.96, 10.27, 11.31], "O107": [6.0, 1.31, 7.26], "O108": [10.33, 7.85, 2.1], "Ag109": [-1.35, 6.68, 10.65]}}, {"charge": "+1", "unpaired_electrons": 0, "carriers": "on or beside the defect", "lowest_of_the_charges_tried_at_fermi_levels": "above 0.13 eV and below 4.54 eV", "formation_energy_in_r2scan_ev": -1.6, "correction_included_in_hse06_ev": 0.48, "bonds_of_the_added_Ag": "O at 2.44, O at 2.50, O at 2.53 Å", "unpaired_electrons_tried_in_either_method": [0, 2], "starts": {"HSE06": 3, "r²SCAN": 22}, "largest_force_ev_per_angstrom": 0.011, "relaxed_positions_of_atoms_that_moved_over_0.15_angstrom": {"O47": [5.89, 2.56, 0.29], "O74": [4.46, 8.84, 7.99], "Ag109": [4.73, 4.19, 10.27]}}, {"charge": "0", "unpaired_electrons": 1, "carriers": "on or beside the defect", "formation_energy_in_r2scan_ev": 1.96, "bonds_of_the_added_Ag": "O at 2.49, O at 2.56, Ge at 2.70 Å", "atoms_with_most_spin": [{"atom": "Ag109", "spin": 0.34}, {"atom": "Ge21", "spin": 0.21, "from_the_added_atom_angstrom": 2.7, "bonds": "O at 1.78, O at 1.82, O at 1.82, O at 1.83, Ag at 2.70 Å"}, {"atom": "O39", "spin": 0.11, "from_the_added_atom_angstrom": 3.2, "bonds": "Ge at 1.75, Ge at 1.82 Å"}, {"atom": "O87", "spin": 0.1, "from_the_added_atom_angstrom": 2.9, "bonds": "Ge at 1.74, Ge at 1.83 Å"}], "other_minima": [{"uncorrected_energy_over_this_in_hse06_ev": 0.32, "unpaired_electrons": 1}], "unpaired_electrons_tried_in_either_method": [1], "starts": {"HSE06": 2, "r²SCAN": 22}, "largest_force_ev_per_angstrom": 0.02, "relaxed_positions_of_atoms_that_moved_over_0.15_angstrom": {"Ge13": [7.19, 8.91, 10.23], "Ge21": [4.59, 6.94, 10.75], "O39": [5.74, 6.4, 12.06], "O83": [7.72, 9.38, 8.63], "O84": [9.76, 8.31, 7.06], "O85": [5.54, 8.42, 10.29], "O87": [4.42, 6.27, 9.05], "O88": [1.94, 5.36, 6.03], "O97": [11.68, 6.89, 5.65], "O103": [9.09, 12.51, 0.48], "O106": [7.35, 10.38, 11.13], "Ag109": [3.23, 4.64, 11.17]}}, {"charge": "−1", "unpaired_electrons": 0, "carriers": "on or beside the defect", "lowest_of_the_charges_tried_at_fermi_levels": "above 4.54 eV", "formation_energy_in_r2scan_ev": 5.5, "correction_included_in_hse06_ev": 0.02, "bonds_of_the_added_Ag": "O at 2.36, Ge at 2.46 Å", "unpaired_electrons_tried_in_either_method": [0], "starts": {"HSE06": 1, "r²SCAN": 18}, "largest_force_ev_per_angstrom": 0.018, "relaxed_positions_of_atoms_that_moved_over_0.15_angstrom": {"Ge3": [5.52, 3.0, 1.95], "Ge4": [3.87, 7.25, 7.65], "Ge7": [3.77, 7.55, 4.61], "Ge9": [0.92, 6.35, 7.09], "Ge13": [7.08, 8.79, 10.22], "Ge14": [3.28, 9.51, 11.23], "Ge18": [10.63, 12.62, -0.41], "Ge19": [7.36, 6.22, 11.64], "Ge20": [8.26, 10.97, 0.8], "Ge21": [4.49, 6.63, 10.8], "Ge25": [10.88, 8.48, 5.74], "Ge26": [4.06, 10.37, 8.2], "O37": [7.98, 2.08, 9.43], "O39": [5.81, 6.54, 12.28], "O42": [6.87, 3.96, 2.49], "O43": [7.42, 3.47, 5.12], "O44": [4.44, 11.98, 3.04], "O45": [7.06, 4.02, 7.71], "O47": [6.03, 2.31, 0.44], "O48": [2.03, 9.97, -0.43], "O57": [11.49, 11.15, -0.79], "O58": [2.48, 8.66, 5.0], "O63": [4.59, 10.0, 0.93], "O64": [5.21, 8.23, 3.87], "O67": [4.13, 4.09, 1.85], "O69": [3.12, 6.43, 3.41], "O74": [4.6, 8.86, 7.59], "O75": [4.32, 6.74, 6.04], "O79": [6.92, 11.47, 1.81], "O81": [2.07, 7.51, 7.7], "O82": [3.83, 10.55, 9.91], "O83": [7.67, 9.31, 8.62], "O84": [9.71, 8.34, 7.01], "O85": [5.49, 8.17, 10.2], "O86": [9.52, 10.12, 1.67], "O87": [4.35, 6.19, 8.87], "O88": [1.9, 5.37, 6.05], "O89": [3.14, 7.81, 11.15], "O90": [7.25, 6.75, 7.64], "O91": [7.09, 5.19, 10.22], "O92": [11.59, 13.59, 0.71], "O93": [10.62, 4.97, 3.2], "O96": [-1.73, 0.61, 10.35], "O97": [11.65, 6.92, 5.6], "O99": [5.1, 1.73, 3.09], "O100": [8.91, 5.42, 0.99], "O101": [12.13, 5.27, 7.83], "O103": [9.05, 12.43, 0.26], "O105": [7.39, 6.21, 4.39], "O106": [7.14, 10.29, 11.12], "Ag109": [3.5, 4.38, 10.98]}}]}